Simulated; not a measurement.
{"formula": "NdCuGe2", "space_group": "Cmcm", "property": "Seebeck coefficient against doping and temperature", "of": {"carriers": "electrons"}, "method": {"name": "Boltzmann equation at a constant relaxation time, on r²SCAN's bands with spin–orbit coupling", "program": "VASP 6.6.1 and BoltzTraP2 26.3.1", "known_error": "In our tests on six undoped semimetals at 300 K, it had the wrong sign in four, and missed the measured coefficients by 9 to 177 μV/K. In later tests with our DFT code on ScAs and WSi₂, whose bands overlap by over 1 eV, it had the right signs, and missed their small coefficients by up to 7 μV/K. Our only test on a doped crystal whose bands overlap by over 0.1 eV in r²SCAN was Cu₃SbSe₄, which is really a semiconductor, and there it missed measured coefficients by up to 340 μV/K."}, "notes": ["The bands are VASP's, with its own PAW files, since our DFT code can't give spin–orbit coupling with the PAW files that we made to hold 4f in the core. So their gap without the coupling can differ from the ground state's.", "Each mass is that of one parabolic band with as many electrons and the same conductivity or Seebeck coefficient. Those are of the electrons alone, and count the undoped crystal's own among them.", "The values without an axis are for grains of all orientations side by side.", "While one sign of carrier conducts, the coefficient depends on how the relaxation time changes with energy, and not on its length. The second set of values has scattering in proportion to the density of states, which in doped crystals missed measurements by more, nearly always falling short, and sometimes had the wrong sign. Among undoped semimetals it had the measured sign in CoSi, NbP, NbAs, TaAs and ScAs, but on r²SCAN's bands not in Fe₂VAl.", "Doping only moves the Fermi level in the static crystal's bands, which is crude at 10²¹ per cm³. Phonon drag and polarons are left out, and whether the crystal can be so doped or so heated isn't calculated.", "The remaining notes are on the crystal's structure and ground state.", "Nd is calculated as trivalent, with its 4f electrons held in the core, so their moment and levels are left out. Its PAW file is pslibrary's, regenerated with an added f projector that was set by agreement with VASP."], "caution": "Some of these results are doubtful; see the notes after them.", "values": {"seebeck_coefficient_microvolt_per_K": null}, "structure": {"cell": {"a": 4.266, "b": 17.233, "c": 4.193}, "sites": [["Nd", "4c", 0, 0.1042, 0.25], ["Cu", "4c", 0, 0.324, 0.25], ["Ge", "4c", 0, 0.4609, 0.25], ["Ge", "4c", 0, 0.7509, 0.25]], "relaxed_in": "r²SCAN", "starting_structure": "a calculated one from the Materials Project"}, "ground_state": {"method": "r²SCAN", "program": "our DFT code", "energy_above_hull_meV_per_atom": 7, "magnetic_order_without_4f_moments": "none"}, "notes_on_the_results": {"notes": ["The interpolation misses further points by about 21 meV, which is more than our check allows. So the figures are only a guide, and aren't counted as this crystal's values.", "The undoped crystal's own electrons and holes change the coefficient by 10 μV/K or more up to 10²¹ per cm³ at 300 K, up to 10²¹ at 600 K and up to 10²¹ at 900 K, and the second set's often at heavier doping and lower temperature too. Those values hang on the overlap, and on giving electrons and holes the same relaxation time. r²SCAN can close a real gap.", "The bands have an overlap of 0.68 eV, against an overlap of 0.87 eV without spin–orbit coupling. A narrow gap or an overlap can change much with the method, and these results with it. The 4f electrons of Nd are held in the core. That leaves out their moments, which would scatter the carriers, and their levels, which may lie in the gap and trap them.", "Within 0.3 eV of their bottom, the conduction bands have minima at a point near k = (0.34, 0.01, 0) (2 valleys), at a point near k = (0, 0.44, 0.31) (4 valleys, 0.01 eV higher), at a point near k = (0.16, 0.01, 0.18) (4 valleys, 0.04 eV higher), at a point near k = (0.49, 0.01, 0) (2 valleys, 0.06 eV higher) and further off at other points. Here k is in the reciprocal axes of the conventional cell. Valleys with a barrier of under 15 meV between them count as one.", "BoltzTraP2 interpolated the bands from 781 k-points that symmetry leaves distinct, and misses further points in and around the overlap by about 21 meV.", "If the real crystal has a gap, even HSE06 may leave it too narrow or closed, since the structure was relaxed without one, which can move the bonds that set it.", "The undoped values hang on the overlap, and the coefficient above all on the assumption that electrons and holes have the same relaxation time.", "The highest power factor is sought among the dopings of 10¹⁷ to 10²¹ per cm³ that give the coefficient the carriers' own sign, and leave the Fermi level within 0.5 eV of the overlap. At 300, 600 and 900 K it is still rising at one of those limits. At 300, 600 and 900 K its coefficient is under 100 μV/K in size, so the carriers' own conduction of heat would leave a poor thermoelectric."]}, "run_times": {"this_property": ["VASP, r²SCAN single point (8 atoms, 36 k-points, light settings): 54 s on 4 vCPUs (AMD EPYC).", "VASP, r²SCAN single point (8 atoms, 320 k-points): 2.2 min on 16 vCPUs (AMD EPYC).", "VASP, r²SCAN single point with band energies (8 atoms, 270 k-points, bands at 655 k-points): 9.1 min on 16 vCPUs (Intel Xeon).", "VASP, r²SCAN+SOC single point with band energies, 4 runs (8 atoms, 320 k-points): from 21 min (bands at 56 k-points) to 61 min (bands at 258 k-points) on 16 vCPUs (AMD EPYC), summing to 3.2 h.", "BoltzTraP2, band interpolation and Boltzmann transport (8 atoms, 20 bands, 781 irreducible k-points): 43 s on 4 vCPUs (AMD EPYC).", "BoltzTraP2, band interpolation and search for valleys (8 atoms, 20 bands, 781 irreducible k-points): 29 s on 4 vCPUs (AMD EPYC).", "Together these used 54 vCPU-hours."]}}